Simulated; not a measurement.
{"formula": "C12H12CoN10O2", "space_group": "P2_1/c", "property": "magnetic ground state among collinear orders", "method": {"name": "r²SCAN+rVV10", "program": "dft", "known_error": "On insulators without a U in our tests, it told rightly whether a magnet has a net moment or is an antiferromagnet in 124 of 135, missed measured ordered moments by 0.4 μB on average, and gave an order to 9 of 22 that really have none. Its competing phases and elements may have used any of our builds. Put on one zero, their energies agreed within 0.13 meV per atom in nine of ten, but about one magnetic run in fifty ended in another state."}, "notes": ["The moments are spins alone, and a site's is that within a sphere whose radius is about 0.4 of its atom's shortest bond.", "A label such as N5 counts that element's sites, in the structure's order.", "Without a U, the gap in r²SCAN+rVV10 of a compound with moments on an open d shell can be several times too narrow."], "caution": "Some of these results are doubtful; see the notes after them.", "values": {"magnetic_order": "antiferromagnetic", "kind_of_order_is_decided_in_this_method": false, "net_moment_μB_per_formula_unit": 0.0, "site_moments_μB": {"Co": [2.59, -2.59], "N5": [0.03, -0.03]}, "list_of_orders": [{"order": "spins opposed in none of the Co–Co pairs at 7.13 Å, all at 7.28 Å and all at 7.90 Å", "energy_meV_per_magnetic_atom": -0.2}, {"order": "the ground state's order (spins opposed in none of the Co–Co pairs at 7.13 Å, all at 7.28 Å and none at 7.90 Å)", "energy_meV_per_magnetic_atom": -0.2}, {"order": "spins opposed in none of the Co–Co pairs at 7.13 Å, half at 7.28 Å and all at 7.90 Å", "energy_meV_per_magnetic_atom": -0.2}, {"order": "spins opposed in all of the Co–Co pairs at 7.13 Å, half at 7.28 Å and all at 7.90 Å", "energy_meV_per_magnetic_atom": -0.1}, {"order": "parallel spins", "energy_meV_per_magnetic_atom": 0}]}, "structure": {"cell": {"a": 7.903, "b": 12.684, "c": 7.132, "beta": 98.76}, "sites": [["Co", "2a", 0, 0, 0], ["C", "4e", 0.0766, 0.22, 0.9535], ["C", "4e", 0.2208, 0.169, 0.8874], ["C", "4e", 0.3275, 0.0075, 0.8129], ["C", "4e", 0.3573, 0.2224, 0.8292], ["C", "4e", 0.4658, 0.055, 0.7478], ["C", "4e", 0.4822, 0.1641, 0.7586], ["O", "4e", 0.1446, 0.0105, 0.2729], ["N", "4e", 0.0421, 0.1778, 0.4651], ["N", "4e", 0.0484, 0.6619, 0.4908], ["N", "4e", 0.1083, 0.6742, 0.9708], ["N", "4e", 0.1627, 0.7301, 0.4436], ["N", "4e", 0.2079, 0.063, 0.8827], ["H", "4e", 0.1102, 0.0698, 0.3505], ["H", "4e", 0.1412, 0.5542, 0.8495], ["H", "4e", 0.3109, 0.5775, 0.3115], ["H", "4e", 0.3627, 0.1923, 0.3376], ["H", "4e", 0.4094, 0.7031, 0.7883], ["H", "4e", 0.4378, 0.5074, 0.8046]], "relaxed_in": "r²SCAN+rVV10", "starting_structure": "a measured one from the Crystallography Open Database"}, "ground_state": {"method": "r²SCAN+rVV10", "program": "dft", "energy_above_hull_meV_per_atom": 220}, "notes_on_the_results": {"notes": ["By their coarse meshes of k-points, the list's energies can be several meV off.", "The magnetic order is undecided, since the lowest states are too close to rank with confidence. One of them has a net moment of 3.0 μB per formula unit, and the values are for another. Spins are parallel out to 7.13 Å, and opposed in all of the Co–Co pairs at 7.28 Å and in none at 7.90 Å. The spins form alternating (010) layers, 6.3 Å apart. With its spins parallel, the net moment is 3.00 μB per formula unit, which counts the spin outside the spheres too. The spins lie 7.1 Å or more apart and hardly couple, so they would be paramagnetic at all but the lowest temperatures.", "This is the lowest state found from nine collinear starts. The list's distances and energies, per Co, are from rougher runs with fewer k-points, on the structure relaxed from parallel spins. With the full k-points, and relaxed only where that promised a gain, this state lies 0.2 meV per Co below parallel spins. Relaxing this order promised next to no gain, so its structure is the one to which the parallel start relaxed. The order that is lowest in the list has no final run to set against this one, so the pattern of the opposed spins is in doubt. The list leaves out further states, from −0.1 up."]}}